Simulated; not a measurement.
{"formula": "C6H7N3O2", "space_group": "P2_1/c", "property": "relaxed structure and formation energy", "method": {"name": "r²SCAN+rVV10", "program": "dft", "known_error": "On molecular and organic crystals with hydrogen in our tests, none with a Hubbard U, it put 14 formation energies 0.1 eV per atom below their measured enthalpies, and made volumes 5% too small, on average. Its competing phases and elements may have used any of our builds. Put on one zero, their energies agreed within 0.13 meV per atom in nine of ten, but about one magnetic run in fifty ended in another state."}, "notes": ["The hull is built from a list of measured and predicted phases of these elements, in the same method. Most of those were relaxed by a learned potential and then loosely by DFT, which in a few left the potential's cell as it was.", "The formation energy leaves out zero-point energy, which matters with so much hydrogen, and in our tests those of compounds rich in N–H bonds lay 0.06 to 0.19 eV per atom below their measured enthalpies.", "The cohesive energy is relative to free atoms, and not to free molecules.", "An organic compound can lie far above the hull and still keep, since its bonds change only over high barriers.", "The groups are judged by their atoms' distances, and leave out bonds to metals.", "A label such as C1 counts that element's sites, in the structure's order.", "The formation energy is relative to graphite, H₂ molecules, O₂ molecules and N₂ molecules.", "Our list of phases has no other structure of this formula, so none was compared.", "In a crystal of molecules, the gap in r²SCAN+rVV10 was typically 35 to 45% narrower than by G₀W₀ in our tests."], "structure": {"cell": {"a": 4.447, "b": 10.563, "c": 14.013, "beta": 104.45}, "sites": [["C", "4e", 0.0059, 0.0271, 0.329], ["C", "4e", 0.0132, 0.0643, 0.232], ["C", "4e", 0.1953, 0.0865, 0.4078], ["C", "4e", 0.2233, 0.1566, 0.219], ["C", "4e", 0.4008, 0.1834, 0.3954], ["C", "4e", 0.4224, 0.2176, 0.2984], ["H", "4e", 0.1532, 0.0465, 0.6608], ["H", "4e", 0.2055, 0.5506, 0.4132], ["H", "4e", 0.193, 0.0617, 0.4824], ["H", "4e", 0.2317, 0.1831, 0.145], ["H", "4e", 0.3594, 0.0421, 0.8352], ["H", "4e", 0.2069, 0.6626, 0.6637], ["H", "4e", 0.3496, 0.69, 0.7885], ["O", "4e", 0.2431, 0.6679, 0.5274], ["O", "4e", 0.4495, 0.708, 0.9374], ["N", "4e", 0.1763, 0.507, 0.3469], ["N", "4e", 0.3842, 0.6911, 0.7198], ["N", "4e", 0.4238, 0.7572, 0.5199]], "relaxed_in": "r²SCAN+rVV10", "before_relaxation": {"source": "a measured one from the Crystallography Open Database", "space_group": "P2_1/c", "cell": {"a": 4.477, "b": 11.138, "c": 13.573, "beta": 104.44}, "sites": [["C", "4e", 0.0234, 0.0341, 0.3299], ["C", "4e", 0.0301, 0.0696, 0.234], ["C", "4e", 0.2045, 0.0924, 0.4066], ["C", "4e", 0.2273, 0.1609, 0.2208], ["C", "4e", 0.3991, 0.1866, 0.3937], ["C", "4e", 0.4167, 0.2216, 0.2983], ["H", "4e", 0.1029, 0.0283, 0.6594], ["H", "4e", 0.1521, 0.5319, 0.4047], ["H", "4e", 0.2028, 0.07, 0.4724], ["H", "4e", 0.2297, 0.1819, 0.1547], ["H", "4e", 0.2663, 0.0455, 0.8324], ["H", "4e", 0.2823, 0.65, 0.6716], ["H", "4e", 0.4068, 0.669, 0.7829], ["O", "4e", 0.2586, 0.6684, 0.5308], ["O", "4e", 0.4363, 0.7047, 0.9416], ["N", "4e", 0.1504, 0.512, 0.3434], ["N", "4e", 0.4019, 0.6881, 0.7211], ["N", "4e", 0.4239, 0.7568, 0.523]]}}, "values": {"formation_energy_eV_per_atom": -0.159, "energy_above_hull_meV_per_atom": 319, "cohesive_energy_eV_per_atom": 4.75, "band_gap_eV": 2.07, "gap_is_direct": false, "least_direct_gap_eV": 2.11, "density_g_per_cm3": 1.6, "volume_Å3_per_atom": 8.85, "magnetic_order": "none", "covalent_groups_of_non_metals_per_formula_unit": {"C6H7N3O2": 1}, "dimensions_of_bonding": 0, "is_polar": false, "nearest_neighbours_Å": {"H–N": 1.01, "C–H": 1.08, "O–N": 1.24, "C–N": 1.35}, "neighbours": {"C1, C3 and C4": "1 H at 1.08 Å and 2 C at 1.36 to 1.42 Å (C–C–C 119 to 122°)", "C2, C5 and C6": "1 N at 1.35 to 1.40 Å and 2 C at 1.39 to 1.43 Å", "H1, H3 and H4": "1 C at 1.08 Å", "H2 and H6": "1 N at 1.01 to 1.02 Å, facing 1 O at 1.96 to 2.00 Å (N–H···O 121 to 169°)", "H5": "1 N at 1.01 Å, facing 1 N at 2.19 Å (N–H···N 159°)", "H7": "1 N at 1.01 Å, facing 1 O at 2.03 Å (N–H···O 158°)", "O1 and O2": "1 N at 1.24 to 1.26 Å", "N1 and N2": "2 H at 1.01 to 1.02 Å (117 to 118° apart) and 1 C at 1.35 to 1.36 Å", "N3": "2 O at 1.24 and 1.26 Å (120° apart) and 1 C at 1.40 Å"}, "lowest_mixture_of_other_formulas": [{"formula": "NH4CH2O2N", "space_group": "Ibam", "share_of_atoms": 0.611, "formation_energy_eV_per_atom": -0.731, "structure_is_from": "the Materials Project"}, {"formula": "C", "share_of_atoms": 0.25}, {"formula": "C3H6N6", "space_group": "P2_1/c", "share_of_atoms": 0.139, "formation_energy_eV_per_atom": -0.23}], "energy_above_that_mixture_meV_per_atom": 319}, "measured": ["Measured at an unlisted temperature: a = 4.477 Å, b = 11.138 Å, c = 13.573 Å and β = 104.44° (Glidewell et al., Acta Crystallographica C, 2001; COD 2011915). The relaxed volume is 2.8% smaller. In the measured cell, the relaxed fractional coordinates put every atom but H within 0.13 Å of its measured place, and every H within 0.42 Å. A measured place of H is often rough, above all where it was found with X-rays, which hardly see H and put it too near the atom that it is bonded to. One C atom's 2 nearest C in the measured crystal lie at a mean of 1.36 Å, and in the relaxed one the same atoms lie at a mean of 1.41 Å. One C atom's nearest N in the measured crystal lies at 1.32 Å, and in the relaxed one those two lie 1.35 Å apart. Either the calculation or the measurement may be at fault, since published coordinates are often much less sure than the cell.", "Measured: volume 9.44 Å³/atom (296 K, diffraction).", "Measured: volume 9.10 Å³/atom (293 K, diffraction).", "Measured: volume 9.18 Å³/atom (298 K, diffraction)."], "notes_on_the_results": {"notes": ["DFT reaches this structure both by itself and after a learned potential has taken the relaxation's first steps. No distortion of lower symmetry was looked for, except any that an order of spins or orbitals brings, so the crystal may be unstable against one.", "The strongest bonds, judged by their lengths, form separate C₆H₇O₂N₃ groups, and the shortest contact between those is H–O at 2.00 Å. Between atoms other than H it is O–N at 3.00 Å.", "No moments survive from a start with parallel spins.", "The band gap is indirect, from a point near k = (0.44, 0, −0.73) to Γ. The least direct gap lies at a point near k = (0.42, 0, 0.15). Here k is in the reciprocal axes of the conventional cell."]}, "run_times": {"relaxation_and_ground_state": ["The learned potential PET-MAD, first guess at the structure, which DFT may not use (72 atoms): 26 s on 4 vCPUs (Intel Xeon).", "r²SCAN+rVV10 single point, 2 runs (72 atoms, spin-polarised): 24 s (16 k-points) and 24 s (20 k-points) on 16 vCPUs (Intel Xeon).", "r²SCAN+rVV10 relaxation, 3 runs (72 atoms): from 23 s (12 k-points, 12 steps) to 77 s (16 k-points, 14 steps) on 16 vCPUs (Intel Xeon), summing to 2.1 min.", "r²SCAN+rVV10 single point with band energies, 3 runs (72 atoms, 20 k-points): from 18 s (bands at 17 k-points) to 33 s (bands at 64 k-points) on 16 vCPUs (Intel Xeon), summing to 70 s.", "Together these used 67 vCPU-minutes."]}}